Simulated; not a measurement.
{"formula": "RbK2CoO4", "space_group": "I-42m", "property": "magnetic ground state among collinear orders", "method": {"name": "r²SCAN+U (U = 2.3 eV on Co)", "program": "dft", "known_error": "On oxides and halides with a U in our tests, it told rightly whether a magnet has a net moment or is an antiferromagnet in 158 of 184, missed measured ordered moments by 0.3 μB on average, and gave an order to 10 of 11 that really have none. Its competing phases and elements may have used any of our builds. Put on one zero, their energies agreed within 0.13 meV per atom in nine of ten, but about one magnetic run in fifty ended in another state."}, "notes": ["The moments are spins alone, and a site's is that within a sphere whose radius is about 0.4 of its atom's shortest bond.", "In our tests on oxides, the gap in r²SCAN with a U missed measured ones by 0.5 eV on average, and was about as often too wide as too narrow."], "caution": "Some of these results are doubtful; see the notes after them.", "structure": {"cell": {"a": 6.367, "c": 7.318}, "sites": [["Rb", "2a", 0, 0, 0], ["K", "4d", 0, 0.5, 0.25], ["Co", "2b", 0, 0, 0.5], ["O", "8i", 0.1725, 0.1725, 0.3949]], "relaxed_in": "r²SCAN+U (U = 2.3 eV on Co)", "starting_structure": "a calculated one from the Alexandria database"}, "values": {"magnetic_order": "antiferromagnetic", "kind_of_order_is_decided_in_this_method": true, "net_moment_μB_per_formula_unit": 0.0, "site_moments_μB": {"Co": [2.36, -2.36], "O": [0.28, -0.28]}, "list_of_orders": [{"order": "the ground state's order (spins opposed in half of the Co–Co pairs at 5.80 Å, all at 6.37 Å and all at 7.32 Å)", "energy_meV_per_magnetic_atom": -2.0}, {"order": "spins opposed in half of the Co–Co pairs at 5.80 Å, all at 6.37 Å and none at 7.32 Å", "energy_meV_per_magnetic_atom": -2.0}, {"order": "spins opposed in half of the Co–Co pairs at 5.80 Å, half at 6.37 Å and all at 7.32 Å", "energy_meV_per_magnetic_atom": -1.7}, {"order": "parallel spins", "energy_meV_per_magnetic_atom": 0}, {"order": "spins opposed in all of the Co–Co pairs at 5.80 Å, none at 6.37 Å and none at 7.32 Å", "energy_meV_per_magnetic_atom": 0.1}]}, "ground_state": {"method": "r²SCAN+U", "program": "dft", "energy_above_hull_meV_per_atom": 88}, "notes_on_the_results": {"notes": ["By their coarse meshes of k-points, the list's energies can be several meV off.", "Spins are opposed in half of the Co–Co pairs at 5.80 Å and in all at 6.37 Å. The spins form (111) layers 1.9 Å apart, two up and two down.", "This is the lowest state found from seven collinear starts. The list's distances and energies, per Co, are from rougher runs with fewer k-points, on the structure relaxed from parallel spins. With the full k-points, and relaxed only where that promised a gain, this state lies 2.0 meV per Co below parallel spins. Relaxing this order promised next to no gain, so its structure is the one to which the parallel start relaxed. The list leaves out further states, from 0.0 up.", "The electrons with a U may settle in several states, and this is the lowest that a search found in this cell."]}}